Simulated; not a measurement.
{"formula": "La2CrC2", "space_group": "C2/m", "property": "Bader charges", "method": {"name": "r²SCAN, with Bader's analysis of the density", "program": "our DFT code", "known_error": "In our tests on over 100 crystals, our DFT code's and VASP's mean charges of an element differed by 0.01 e in the median, and by about 0.3 e at most, in perchlorates, where our DFT code's match a calculation with all the electrons."}, "notes": ["Sites are numbered by element in the order of the structure's list, and are given only where an element's atoms differ by 0.05 e or more.", "A Bader charge is not an oxidation state: in a salt it's usually smaller, and in an alloy it also counts how the atoms share the space.", "Our own script averages the atoms' charges, and gives any maximum of the density on a bond between two like atoms of a non-metal or metalloid to those atoms.", "Electrons between the atoms, as in an electride, count as an atom's unless the density has a maximum there.", "The remaining notes are on the crystal's structure and ground state.", "r²SCAN puts the magnetic metals Cr, Fe and Co too low in energy beside many of their compounds, so one that has been made can seem unstable, most of all where that element is among its competing phases.", "r²SCAN can give a metal moments that are too large, or that the real one lacks, and can choose the wrong order."], "caution": "The crystal's structure or ground state is in some doubt; see the notes after the results.", "values": {"mean_charges_e": {"La": 1.43, "Cr": 0.64, "C": -1.75}, "charges_of_unlike_sites_e": {"La1": 1.37, "La2": 1.49, "C1": -1.79, "C2": -1.71}, "mean_basin_volumes_Å3": {"La": 22.4, "Cr": 14.9, "C": 16.6}}, "structure": {"cell": {"a": 11.504, "b": 5.508, "c": 6.876, "beta": 121.48}, "sites": [["La", "4i", 0.0405, 0, 0.2941], ["La", "4i", 0.3135, 0, 0.8633], ["Cr", "4i", 0.3698, 0, 0.3701], ["C", "4i", 0.1935, 0, 0.129], ["C", "4i", 0.4946, 0, 0.7037]], "relaxed_in": "r²SCAN", "starting_structure": "a calculated one from the Alexandria database"}, "ground_state": {"method": "r²SCAN", "program": "our DFT code", "energy_above_hull_meV_per_atom": 79, "magnetic_order": "antiferromagnetic", "kind_of_order_is_decided_in_this_method": false}, "notes_on_the_results": {"notes": ["The remaining notes are on the crystal's structure and ground state.", "The magnetic order is undecided, since the lowest states are too close to rank with confidence."]}, "run_times": {"this_property": ["Our DFT code, r²SCAN single point with Bader charges (20 atoms, 240 k-points, spin-polarised): 3.0 min on 16 vCPUs (Intel Xeon)."]}}